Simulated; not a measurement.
{"formula": "MgSiO3", "space_group": "C2/c", "property": "band gap", "method": {"name": "HSE06, without phonons or spin–orbit coupling, but for the values that name the coupling", "program": "dft"}, "notes": ["Coordinates of k are in the reciprocal axes of the conventional cell.", "The remaining notes are on the crystal's structure and ground state.", "A real form can lie above another if it is made at high pressure or temperature. DFT can also misrank two forms, as r²SCAN puts rutile above anatase, and hcp Co above bcc."], "values": {"band_gap_eV": 6.64, "gap_type": "indirect", "valence_top_at": "zone-boundary point k = (1, 0, 0)", "conduction_bottom_at": "Γ", "least_direct_gap_eV": 6.78, "least_direct_gap_at": "Γ", "band_gap_with_spin_orbit_eV": 6.64}, "measured": ["Measured on MgSiO3 (enstatite, Pbca): band gap 8.8 eV (300 K, normal-incidence specular reflectance)."], "structure": {"cell": {"a": 9.39, "b": 8.818, "c": 4.994, "beta": 102.46}, "sites": [["Mg", "4e", 0, 0.0958, 0.25], ["Mg", "4e", 0, 0.7286, 0.25], ["Si", "8f", 0.2017, 0.4095, 0.2853], ["O", "8f", 0.1211, 0.2655, 0.1322], ["O", "8f", 0.1217, 0.0916, 0.6408], ["O", "8f", 0.1469, 0.4419, 0.5784]], "relaxed_in": "r²SCAN", "starting_structure": "a calculated one from the Materials Project"}, "ground_state": {"method": "r²SCAN", "program": "dft", "energy_above_hull_meV_per_atom": 9, "band_gap_eV": 5.57, "magnetic_order": "none"}, "notes_on_the_results": {"notes": ["Spin–orbit coupling doesn't change the gap in r²SCAN on this structure, and so is taken not to change HSE06's.", "The remaining notes are on the crystal's structure and ground state.", "The crystal lies 9 meV per atom above another structure of this formula, a measured one (COD 1548551) in space group P2_1/c."], "on_the_method": {"known_error": "In our tests on 19 crystals other than halides to which it gave over 6 eV, HSE06 missed the measured gap, mostly an edge of absorption, by 0.65 eV on average, and was usually too narrow."}}, "run_times": {"this_property": ["HSE06 single point with band energies (20 atoms, 36 k-points, bands at 1 k-point): 37 s on 16 vCPUs (Intel Xeon).", "r²SCAN+SOC single point with band energies (20 atoms, 48 k-points, with a search for the band edges): 5.4 min on 16 vCPUs (AMD EPYC).", "Together these used 96 vCPU-minutes.", "Of these, the runs added for a study of the band edges with spin–orbit coupling used 86 vCPU-minutes."]}}